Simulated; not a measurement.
{"formula": "C7H7N5", "space_group": "P2_1/c", "property": "Bader charges", "method": {"name": "r²SCAN+rVV10, with Bader's analysis of the density", "program": "our DFT code", "known_error": "In our tests on over 100 crystals, our DFT code's and VASP's mean charges of an element differed by 0.01 e in the median, and by about 0.3 e at most, in perchlorates, where our DFT code's match a calculation with all the electrons."}, "notes": ["Sites are numbered by element in the order of the structure's list, and are given only where an element's atoms differ by 0.05 e or more.", "A Bader charge is not an oxidation state: in a salt it's usually smaller, and in an alloy it also counts how the atoms share the space.", "Our own script averages the atoms' charges, and gives any maximum of the density on a bond between two like atoms of a non-metal or metalloid to those atoms.", "The remaining notes are on the crystal's structure and ground state.", "In a crystal of molecules, the gap in r²SCAN+rVV10 was typically 35 to 45% narrower than by G₀W₀ in our tests."], "values": {"mean_charges_e": {"C": 0.54, "H": 0.25, "N": -1.11}, "charges_of_unlike_sites_e": {"C1": 1.64, "C2": 1.06, "C3": 0.57, "C4": -0.01, "C5": 0.57, "C6": -0.02, "C7": -0.01, "H1": 0.5, "H2": 0.54, "H3": 0.46, "H4": 0.07, "H5": 0.05, "H6": 0.08, "H7": 0.06, "N1": -0.76, "N2": -0.9, "N3": -1.27, "N4": -1.31, "N5": -1.31}, "mean_basin_volumes_Å3": {"C": 8.9, "H": 5.4, "N": 15.1}}, "structure": {"cell": {"a": 7.129, "b": 7.827, "c": 14.669, "beta": 117.27}, "sites": [["C", "4e", 0.0417, 0.1139, 0.135], ["C", "4e", 0.1067, 0.6459, 0.9132], ["C", "4e", 0.2236, 0.5036, 0.9789], ["C", "4e", 0.3091, 0.5155, 0.0854], ["C", "4e", 0.354, 0.2313, 0.9909], ["C", "4e", 0.421, 0.1218, 0.645], ["C", "4e", 0.4461, 0.233, 0.0972], ["H", "4e", 0.0919, 0.6054, 0.5749], ["H", "4e", 0.1269, 0.1658, 0.2944], ["H", "4e", 0.1324, 0.611, 0.7016], ["H", "4e", 0.2869, 0.6315, 0.1195], ["H", "4e", 0.3667, 0.1196, 0.95], ["H", "4e", 0.489, 0.1148, 0.7278], ["H", "4e", 0.467, 0.6229, 0.3591], ["N", "4e", 0.036, 0.643, 0.8125], ["N", "4e", 0.0603, 0.2027, 0.2176], ["N", "4e", 0.0637, 0.7069, 0.4496], ["N", "4e", 0.1281, 0.542, 0.642], ["N", "4e", 0.2451, 0.1378, 0.4325]], "relaxed_in": "r²SCAN+rVV10", "starting_structure": "a measured one from the Crystallography Open Database"}, "ground_state": {"method": "r²SCAN+rVV10", "program": "our DFT code", "energy_above_hull_meV_per_atom": 174, "magnetic_order": "none"}, "notes_on_the_results": {"notes": ["The basins leave out 4% of the cell, where the density is under 0.001 electrons per bohr³.", "The remaining notes are on the crystal's structure and ground state.", "Its volume ends 6% smaller than in the measured structure from which it began. The calculation leaves out thermal and zero-point expansion."]}, "run_times": {"this_property": ["Our DFT code, r²SCAN+rVV10 single point with Bader charges (76 atoms, 75 k-points): 49 s on 16 vCPUs (AMD EPYC)."]}}